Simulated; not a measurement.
{"formula": "Y2PtGa8", "space_group": "P4/mmm", "property": "plasma frequency and Fermi velocity", "method": {"name": "r²SCAN", "program": "The DFT code and BoltzTraP2 26.3.1", "known_error": "In our tests on 28 metals, its plasma frequencies missed the measured ones by 13% in the median and were mostly too high, most of all in the magnets Fe and FeSn, at 1.7 and 2.6 times the measured."}, "notes": ["BoltzTraP2 interpolated the bands from 4301 irreducible k-points. The sums over the Fermi surface are at 300 K, without spin–orbit coupling. The plasma frequency is Drude's, unscreened. All electrons are taken to have one mean free path λ, which isn't calculated. Correlations that make electrons heavier are left out."], "values": {"plasma_frequency_eV": 5.3, "rms_fermi_velocity_1e5_m_per_s": 7.8, "resistivity_times_mean_free_path_1e-16_ohm_m2": 14.4, "lowest_plasma_frequency_eV": 3.71, "highest_plasma_frequency_eV": 5.94, "resistivity_times_mean_free_path_along_best_axis_1e-16_ohm_m2": 11.8, "resistivity_times_mean_free_path_along_worst_axis_1e-16_ohm_m2": 26.4}, "structure": {"cell": {"a": 4.314, "c": 11.045}, "sites": [["Y", "2g", 0, 0, 0.3108], ["Pt", "1a", 0, 0, 0], ["Ga", "2e", 0, 0.5, 0.5], ["Ga", "2h", 0.5, 0.5, 0.3029], ["Ga", "4i", 0, 0.5, 0.126]], "relaxed_in": "r²SCAN", "starting_structure": "a calculated one from the Alexandria database"}, "ground_state": {"method": "r²SCAN", "program": "dft", "energy_above_hull_meV_per_atom": 34, "magnetic_order": "none"}, "notes_on_the_results": {"notes": ["The plasma frequency is 5.94 eV in the ab plane and 3.71 along c, with a root mean square of 5.30. On their own k-mesh, these sums have 0.33 states per eV and atom at the Fermi level.", "The resistivity times λ is 11.8 × 10⁻¹⁶ Ω m² in the ab plane and 26.4 along c, with a harmonic mean of 14.4."]}, "run_times": {"this_property": ["r²SCAN single point with band energies (11 atoms, 256 k-points, bands at 50 k-points): 19 s on 4 vCPUs (AMD EPYC).", "r²SCAN single point with band energies, 12 runs (11 atoms, 256 k-points): from 11 s (bands at 105 k-points) to 46 s (bands at 1,632 k-points) on 16 vCPUs (AMD EPYC), summing to 4.7 min.", "BoltzTraP2, band interpolation and Boltzmann transport, 5 runs (11 atoms, 5 bands): from 10 s (50 irreducible k-points) to 27 s (1,632 irreducible k-points) on 4 vCPUs (AMD EPYC), summing to 68 s.", "BoltzTraP2, band interpolation and Boltzmann transport (11 atoms, 5 bands, 4,301 irreducible k-points): 82 s on 32 vCPUs (AMD EPYC).", "Together these used 2.1 vCPU-hours."]}}